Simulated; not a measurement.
{"formula": "Ti2Si2O7", "space_group": "C2/m", "property": "magnetic ground state among collinear orders", "method": {"name": "r²SCAN+U (U = 1.4 eV on Ti)", "program": "dft", "known_error": "On oxides and halides with a U in our tests, it told rightly whether a magnet has a net moment or is an antiferromagnet in 158 of 184, missed measured ordered moments by 0.3 μB on average, and gave an order to 10 of 11 that really have none. Its competing phases and elements may have used one too. Put on one zero, their energies agreed within 0.13 meV per atom in nine of ten, but about one magnetic run in fifty ended in another state."}, "notes": ["The moments are spins alone, and a site's is that within a sphere whose radius is about 0.4 of its atom's shortest bond.", "A U can give moments to a compound with one d electron that really has none, as it does the metal SrVO₃, and VO₂, whose ions really pair."], "caution": "Some of these results are doubtful; see the notes after them.", "values": {"magnetic_order": "antiferromagnetic", "kind_of_order_is_decided_in_this_method": true, "net_moment_μB_per_formula_unit": 0.0, "site_moments_μB": {"Ti": [0.73, -0.73]}, "list_of_orders": [{"order": "the ground state's order (spins opposed in all of the Ti–Ti pairs at 3.21 Å, all at 3.36 Å and none at 4.59 Å)", "energy_meV_per_magnetic_atom": -9.4}, {"order": "spins opposed in all of the Ti–Ti pairs at 3.21 Å, all at 3.36 Å and all at 4.59 Å", "energy_meV_per_magnetic_atom": -9.1}, {"order": "spins opposed in none of the Ti–Ti pairs at 3.21 Å, all at 3.36 Å and all at 4.59 Å", "energy_meV_per_magnetic_atom": -7.4}, {"order": "spins opposed in none of the Ti–Ti pairs at 3.21 Å, all at 3.36 Å and none at 4.59 Å", "energy_meV_per_magnetic_atom": -7.2}, {"order": "parallel spins", "energy_meV_per_magnetic_atom": 0}]}, "structure": {"cell": {"a": 6.401, "b": 8.435, "c": 4.606, "beta": 101.97}, "sites": [["Ti", "4g", 0, 0.3106, 0], ["Si", "4i", 0.2282, 0, 0.4067], ["O", "2c", 0, 0, 0.5], ["O", "4i", 0.3957, 0, 0.7249], ["O", "8j", 0.2397, 0.1589, 0.2075]], "relaxed_in": "r²SCAN+U (U = 1.4 eV on Ti)", "starting_structure": "a calculated one from the Open Quantum Materials Database"}, "ground_state": {"method": "r²SCAN+U", "program": "dft", "energy_above_hull_meV_per_atom": 3}, "notes_on_the_results": {"notes": ["By their coarse meshes of k-points, the list's energies can be several meV off.", "Spins are opposed in all of the Ti–Ti pairs at 3.19 Å and in all at 3.36 Å. The spins form alternating (110) layers, 1.9 to 3.1 Å apart.", "This is the lowest state found from 13 collinear starts. The list's distances and energies, per Ti, are from rougher runs with fewer k-points, on the structure relaxed from parallel spins. With the two compared states relaxed and with the full k-points, this state lies 10.2 meV per Ti below parallel spins. The list leaves out further states, from −5.7 up.", "The electrons with a U may settle in several states, and this is the lowest that a search found in this cell. A run that starts from free atoms' orbitals, with high parallel spins, ends instead in another insulating state. Before DFT's relaxation, which may have begun from a structure that a learned potential had relaxed, that lies 21 meV per atom above the lowest state that a search of the orbitals finds."]}}